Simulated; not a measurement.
{"formula": "V2O5", "space_group": "Pbam", "property": "electronic permittivity and Born charges", "method": {"name": "HSE06 perturbation theory, with the ions held, on the structure from r²SCAN", "program": "dft", "known_error": "In our tests of HSE06 on 19 crystals without moments, the electronic permittivity was typically 2% from the measured one, and at worst 35% too low."}, "notes": ["The indices and the reflectance, at normal incidence, hold well below the gap and above the vibrations, and the polarisability is by Clausius and Mossotti's relation. A single permittivity is a mean over directions, and the single index and the reflectance follow from the mean electronic permittivity. The principal indices are listed lowest first, and the birefringence is their spread.", "Tensors have x along a and y in the plane of a and b, and a Born tensor is that of the atom at its site's listed position, with a row for each direction of the field. An element's sites are numbered in the structure's order.", "The structure's stability wasn't tested in HSE06.", "The remaining notes are on the crystal's structure and ground state.", "The gap in r²SCAN is typically 20 to 30% too narrow, by our tests."], "caution": "The crystal's structure or ground state is in some doubt; see the notes after the results.", "structure": {"cell": {"a": 4.875, "b": 12.166, "c": 3.222}, "sites": [["V", "4g", 0.1268, 0.1363, 0], ["O", "2a", 0, 0, 0], ["O", "4g", -0.1519, 0.2079, 0], ["O", "4h", 0.2152, 0.6283, 0.5]], "relaxed_in": "r²SCAN", "starting_structure": "a calculated one from the Materials Project"}, "values": {"electronic_permittivity": 4.85, "refractive_index": 2.2, "principal_refractive_indices": [1.82, 2.319, 2.418], "birefringence": 0.598, "reflectance_below_the_gap": 0.141, "electronic_polarisability_Å3_per_formula_unit": 12.8, "electronic_permittivity_tensor": [[3.31, 0, 0], [0, 5.38, 0], [0, 0, 5.85]], "born_charges_e": [{"site": "V", "mean": 6.18, "tensor": [[3.46, 0.81, 0], [0.76, 7.37, 0], [0, 0, 7.71]]}, {"site": "O1", "mean": -2.97, "tensor": [[-0.67, -0.77, 0], [-2.33, -7.05, 0], [0, 0, -1.19]]}, {"site": "O2", "mean": -1.85, "tensor": [[-2.13, 1.29, 0], [2.05, -2.73, 0], [0, 0, -0.7]]}, {"site": "O3", "mean": -2.84, "tensor": [[-0.99, 0.3, 0], [0.44, -1.12, 0], [0, 0, -6.42]]}]}, "measured": ["Measured on V2O5 (Pmmn): electronic permittivity 4.", "Measured on V2O5 (Pmmn): refractive index 2.42."], "ground_state": {"method": "r²SCAN", "program": "dft", "energy_above_hull_meV_per_atom": 62, "magnetic_order": "none"}, "notes_on_the_results": {"notes": ["The remaining notes are on the crystal's structure and ground state.", "The crystal's relaxation moved far from the starting structure.", "The crystal lies 62 meV per atom above another structure of this formula, one from our own calculations in space group P4/n.", "Another structure of this formula, a measured one (COD 2020756) in space group Pmmn, lies 50 meV per atom below the crystal."]}, "run_times": {"this_property": ["HSE06 single point (14 atoms, 24 k-points): 6 s on 16 vCPUs (AMD EPYC).", "HSE06 DFPT permittivity and Born charges with their ground state (14 atoms, 24 k-points, further k-points of its own for the field's response): 74 s on 16 vCPUs (Intel Xeon).", "Together these used 21 vCPU-minutes."]}}